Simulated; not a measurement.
{"fragment": "CNH", "formula": "CHN", "face": "ZrSi₂(021)", "about": "Part of a network of reactions for the thermal atomic layer deposition of ZrSi2 on itself. The slab was cut from the crystal at rev-vdW-DF2's lattice (a = 3.698, b = 14.789, c = 3.674 Å), and is 8.9 Å thick, with its lowest 56% of atoms held and Si outermost. In rev-vdW-DF2 it had the lowest surface energy, by only 2.8%, of 36 endings of 9 low-index faces that aren't polar, each in its smallest cell, at chemical potentials midway between those of the film's equilibria with its two neighbouring solids. In rev-vdW-DF2's tests of this slab with Cl, CO and an adatom, a finer k-mesh than the energies' moved an energy of adsorption by up to 0.02 eV (1.3%), a wider cell (where the site was the same) by 0.03 eV (2.3%), and more held layers by 0.10 eV (7.1%), where the percentages are of those energies' mean size. By rev-vdW-DF2's static energies this ending would take up more Si even at the film's Si-poor limit, so a lone fragment here binds to a face that would probably be partly covered.", "method": "Plane-wave PAW DFT. rev-vdW-DF2 made the structures and vibrations, from starts that learned potentials proposed, and r²SCAN+rVV10, optB88-vdW and RPBE are single points on those structures. optB88-vdW is close kin to rev-vdW-DF2, so their agreement shows little, and RPBE has no dispersion, so it binds large fragments too weakly. A star marks what is adsorbed. Each fragment is alone in its cell on a clean face, where a film that grows is crowded and rough. Energies are electronic, with no zero-point energy unless they say so. The slab is Zr18Si36, with its lowest 30 atoms held, in a cell of 0.92 nm² by 25 Å, with a dipole correction. Its k-mesh is 2×2 shifted for structures and 3×3 for energies, which are extrapolated from a Gaussian smearing of 0.2 eV. Each energy had a search for lower electronic states. rev-vdW-DF2's also tested for a magnet, and the other methods have spin only where it found one. Free molecules and solids were relaxed in rev-vdW-DF2 too, in cells and meshes of their own, and each method has one cutoff for them and the slab. Atoms count as bonded within 1.22 times the sum of their covalent radii plus 0.1 Å, and hollows of different stacking aren't told apart. Wavenumbers are with the slab held still, so by the reduced mass the stretch of a bond to one of its atoms is too low, by up to about half where that atom is much the lighter.", "search": "The learned potential PET-MAD relaxed 40 starts, which were made by docking it at random sites. It then tried 16 changes to the lowest. Another learned potential relaxed 96 more starts. DFT relaxed 4 of the proposed structures.", "known_errors": ["Against 9 binding energies of H, O and small molecules on Ru, Rh and Ir, derived from measurements, the mean absolute error was 0.33 eV (29% of the mean size) in rev-vdW-DF2, 0.49 (43%) in r²SCAN+rVV10, 0.33 (29%) in optB88-vdW and 0.29 (25%) in RPBE. In rev-vdW-DF2, all of them were too strong. RPBE's error is mostly that of NH₃ and two alkanes, which it binds too weakly or not at all. In rev-vdW-DF2, 7 differences between them of over 0.2 eV (0.61 on average) were 25% off, and 100% had the right sign. So rev-vdW-DF2 missed our pass mark (0.2 eV and 25%, with differences under 50% off and 85% right in sign). Trends between faces are barely tested. No measured case had a halogen, a precursor or a large ligand, or was on Mo or a compound.", "A random 75 early fragments were searched again, about three times as hard and from another seed. In rev-vdW-DF2 that found a state over 0.1 eV lower (3% of a mean formation energy) in 6 of them, by at most 0.8 eV. The larger ones among them had had about 50 to 65 starts on PET-MAD, where later ones have 112."], "formation_energy_eV": {"reaction": "CH4(g) + NH3(g) → CNH* + 3 H2(g)", "rev-vdW-DF2": 1.77, "r²SCAN+rVV10": 2.04, "optB88-vdW": 1.73, "RPBE": 2.6, "range": "0.87 eV, 43% of their mean size (0.31 eV without RPBE)", "signs": "agree"}, "in_rev-vdW-DF2": {"bonded": "C to 1 Si and 2 Zr; N to 1 Si and 1 Zr", "bonds_to_the_slab_Å": {"C1–Si(s)": [1.79], "C1–Zr(s)": [2.26, 2.5], "N2–Si(s)": [1.82], "N2–Zr(s)": [2.42]}, "own_bonds_Å": {"C1–N2": 1.39, "N2–H3": 1.03}, "bader_charge_e": -2.08, "bader_charges_e": {"C1": -0.97, "N2": -1.49, "H3": 0.39}, "work_function_eV": {"clean": 4.95, "with_it": 4.45}, "d_band_centre_of_the_bonded_atoms_when_clean_eV": 1.29, "largest_move_of_a_slab_atom_Å": 0.3, "wavenumbers_cm-1": "254 357 370 513 542 587 1164 1217 3318", "poses_and_their_eV_above_it_on_the_structures_mesh": [["C to 1 Si and 2 Zr; N to 1 Si and 1 Zr", 0.0], ["C to 1 Si and 2 Zr; N to 1 Si and 1 Zr", 0.16], ["C to 2 Si and 2 Zr; N to 1 Si and 1 Zr", 0.22], ["C to 1 Si and 2 Zr; N to 1 Zr", 0.32]], "structure_Å": "C1 0.00 0.00 0.17; N2 0.32 -1.18 0.82; H3 -0.20 -1.55 1.63; Zr(s) -0.66 -1.94 -1.26; Zr(s) 1.37 1.07 -1.28; Si(s) -1.53 0.81 -0.31; Si(s) 1.96 -1.61 0.15"}, "run_times": ["a search for a fragment's poses with the learned potential PET-MAD (57 atoms): 128 s on 16 vCPUs (Intel Xeon).", "relaxations with a learned potential, and not DFT (57 atoms): 10 s on one shared H100.", "rev-vdW-DF2 relaxation of a slab, 5 runs (54 to 57 atoms): 18 to 241 s each on 16 vCPUs (AMD EPYC, Intel Xeon).", "rev-vdW-DF2 single point on a slab, with a search for lower electronic states, 3 runs (54 to 57 atoms): 11 to 127 s each on 16 vCPUs (AMD EPYC).", "r²SCAN+rVV10 single point on a slab, with a search for lower electronic states, 2 runs (54 to 57 atoms): 42 to 105 s each on 16 vCPUs (AMD EPYC, Intel Xeon).", "optB88-vdW single point on a slab, with a search for lower electronic states, 2 runs (54 to 57 atoms): 26 to 50 s each on 16 vCPUs (AMD EPYC, Intel Xeon).", "RPBE single point on a slab, with a search for lower electronic states, 2 runs (54 to 57 atoms): 16 to 18 s each on 16 vCPUs (AMD EPYC).", "rev-vdW-DF2 force constants of an adsorbate by finite differences in the DFT code (57 atoms): 284 s on 16 vCPUs (AMD EPYC)."]}